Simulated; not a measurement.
{"material": "amorphous La₇₃Hf₂₇ oxide", "nominal_atomic_percent": {"Hf": 10.25, "La": 27.7, "O": 62.05}, "how_its_cells_were_made": "The learned potential PET-MAD-S 1.6 cooled 6 melts of about 101 atoms (starting temperature 4000 to 4500 K) at 89 to 99 K/ps, with its pressure corrected to DFT's, to 45% of their starting temperature, and then to 300 K in a few ps. VASP, in r²SCAN+rVV10 without spin, then relaxed each glass's atoms and volume at 0 K. Springs kept the hot anions from pairing. So fast a quench leaves more disorder than a real glass has, and the composition may really crystallise or unmix.", "cell": "Number 1 of 6. One cell's values scatter about the glass's.", "atoms_in_the_cell": {"Hf": 10, "La": 28, "O": 62}, "structure": {"method": "A learned potential's quench, last relaxed in r²SCAN+rVV10 by our DFT code.", "cubic_cell_side_angstrom": 11.558, "positions_angstrom": {"Hf": [[3.51, 1.95, 2.26], [6.47, 7.52, 3.1], [6.12, 9.41, 5.81], [9.14, 10.08, 4.02], [6.13, 6.14, 6.03], [3.88, 8.24, 0.41], [9.09, 1.15, 2.27], [8.05, 4.17, 7.86], [10.21, 5.28, 10.1], [2.03, 1.75, 8.11]], "La": [[0.45, 2.05, 0.93], [2.82, 4.27, 4.91], [6.6, 10.02, 10.62], [9.72, 10.93, 11.01], [3.19, 7.8, 4.39], [5.96, 11.03, 2.5], [4.55, 4.08, 8.28], [8.98, 4.39, 1.62], [9.36, 7.88, 1.4], [0.38, 9.88, 6.77], [3.82, 9.04, 8.35], [8.97, 8.4, 7.99], [6.34, 3.0, 4.5], [6.67, 6.14, 10.45], [9.73, 6.41, 4.75], [0.65, 8.75, 10.18], [11.07, 2.54, 5.07], [3.13, 0.17, 10.9], [7.0, 2.2, 11.02], [10.4, 2.07, 9.1], [4.5, 4.97, 1.34], [8.45, 0.36, 6.73], [5.22, 0.83, 7.79], [2.88, 0.26, 5.1], [0.85, 10.02, 2.21], [0.72, 5.99, 7.36], [1.02, 6.21, 1.64], [1.9, 4.39, 10.36]], "O": [[3.77, 1.96, 9.34], [7.96, 6.23, 2.84], [5.26, 8.07, 10.24], [2.34, 11.29, 8.16], [6.43, 5.65, 8.05], [7.62, 0.08, 0.86], [6.76, 4.3, 0.47], [7.41, 7.71, 5.32], [4.43, 3.53, 3.19], [10.47, 2.59, 2.68], [5.02, 7.78, 6.59], [2.63, 5.8, 3.15], [7.73, 9.13, 2.63], [2.51, 3.37, 1.01], [11.31, 4.33, 0.12], [4.58, 4.9, 10.41], [5.23, 9.06, 3.9], [7.09, 9.91, 7.55], [10.3, 8.5, 3.65], [4.9, 10.93, 9.5], [6.59, 2.92, 8.59], [5.02, 4.41, 5.98], [8.78, 3.69, 9.84], [5.53, 7.19, 1.32], [3.43, 1.95, 6.61], [9.01, 5.97, 8.54], [8.57, 8.77, 10.61], [2.85, 6.46, 0.13], [9.43, 0.65, 4.29], [11.42, 4.73, 5.43], [4.51, 10.51, 6.38], [2.8, 9.32, 10.63], [9.7, 10.07, 5.99], [10.7, 7.59, 6.64], [11.55, 8.27, 0.87], [1.63, 9.86, 4.65], [0.33, 1.31, 7.01], [6.63, 1.47, 6.05], [7.3, 10.66, 4.75], [0.41, 11.06, 11.49], [4.56, 0.89, 3.68], [10.52, 5.88, 2.58], [7.8, 4.85, 5.83], [0.27, 6.46, 9.87], [9.7, 1.69, 0.3], [1.65, 8.34, 8.02], [8.3, 0.54, 9.46], [1.82, 2.19, 3.99], [2.21, 0.48, 1.75], [9.98, 10.79, 2.15], [2.5, 6.29, 5.96], [4.8, 1.44, 0.83], [7.59, 2.4, 2.56], [11.26, 4.11, 8.81], [9.25, 2.69, 7.09], [5.3, 6.28, 4.13], [10.6, 9.9, 8.8], [4.89, 10.01, 0.75], [8.94, 6.05, 11.5], [2.21, 3.95, 8.03], [1.14, 1.99, 10.03], [2.63, 8.48, 2.04]]}}, "density": {"method": "The volume that VASP's r²SCAN+rVV10 gave after the learned potential's quench.", "known_error": "It was 4% from the measured density (root mean square) in 45 oxide glasses and dense films.", "g_per_cm3": 7.17}, "thermal_conductivity": {"method": "Calculated by the harmonic theory of Allen and Feldman, in r²SCAN+rVV10 without spin, by our plane-wave PAW DFT code. That relaxed the cell's atoms again at its volume, to 0.003 eV/Å, and found its force constants by perturbation theory, at 500 eV and Γ. They were interpolated to 4×4×4 wavevectors, with the long-ranged forces of the Born charges. A mode's diffusivity sums its couplings to the others by the heat flux, and we gave that sum's delta function a Gaussian's standard deviation of 0.85 meV, which is four spacings of the lower half of the modes. The modes have Bose–Einstein statistics, and the structure is frozen at every temperature. Anharmonicity, the long free paths of sound waves, any electrons' heat and a film's interfaces are left out.", "known_error": "It usually reads low, and it failed its check on films. For about 55 bulk oxide glasses at room temperature, it gave a median 0.8 of the measured value, and 0.65 to 1.1 for eight in ten. About a quarter of those were measured as diffusivities, which we multiplied by our own heat capacities. For 19 oxide and nitride films the median was 0.8 too, but that range was 0.5 to 1.6, and it predicted the changes between one laboratory's films no better than assuming none. In–Zn and In–Ga–Zn oxides read 0.45 to 0.75, and no oxide of Hf or Zr could be checked. Other temperatures are nearly unchecked, and the cold values can be much lower still, as Si₃N₄'s was at 100 K.", "at_300_k_w_per_m_k": 0.763, "along_x_y_and_z_at_300_k_w_per_m_k": [0.787, 0.766, 0.737], "by_temperature_w_per_m_k": {"100 K": 0.439, "150 K": 0.575, "200 K": 0.665, "250 K": 0.724, "300 K": 0.763, "400 K": 0.809, "500 K": 0.833, "600 K": 0.847}}, "dielectric_response": {"method": "Perturbation theory in r²SCAN+rVV10 by our DFT code, on a shifted 2×2×2 mesh, with the ions' part from the harmonic modes at Γ. One soft mode can dominate that part in a cell.", "known_error": "These weren't themselves checked against measurements. In 356 oxide cells both constants were a median 2% above those of a method in VASP, whose static constant erred by about 25% against measured oxides. That one was 1.6 to 1.8 times too high for five of nine films with much La or Zr, and only 0.4 to 0.6 of the four highest measured constants, those of Nb₂O₅, SrTa₂O₆, LaLuO₃ and a bismuth borate.", "electronic_dielectric_constant": 4.39, "static_dielectric_constant": 31.2, "mean_born_charges_e": {"Hf": 4.77, "La": 4.14, "O": -2.64}}, "run_times": ["r²SCAN+rVV10 relaxation, perturbation theory with a field and Allen–Feldman sums in our DFT code (100 atoms): 818 s on 16 vCPUs (AMD EPYC)."]}